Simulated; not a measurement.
{"formula": "Zr6FeZn2", "space_group": "P-62m", "property": "magnetic ordering temperature, exchange couplings and magnons", "method": {"name": "r²SCAN linear response, with a classical Monte Carlo", "program": "The DFT code and UppASD 6.0.2"}, "notes": ["The spins are turned slightly, with all the electrons free to relax, and the energy is mapped on E = −Σ J e·e over pairs of unit vectors, so a positive J favours parallel spins.", "The model leaves out anisotropy, which can hold a collinear order against a small gain.", "The Curie–Weiss temperature is much rougher than an ordering temperature, and can have the wrong sign where couplings compete.", "A coupling's neighbours are the number of such pairs that an atom of its first site has, on average.", "An element's sites are numbered as they come in the structure.", "The remaining notes are on the crystal's structure and ground state.", "r²SCAN puts the magnetic metals Cr, Fe and Co too low in energy beside many of their compounds, so one that has been made can seem unstable, most of all where that element is among its competing phases.", "r²SCAN can give a metal moments that are too large, or that the real one lacks, and can choose the wrong order."], "caution": "Some of these results are doubtful; see the notes after them.", "values": {"curie_temperature_K": null, "mean_field_temperature_K": 268, "curie_weiss_temperature_K": 268, "model_keeps_the_order": false, "magnon_bandwidth_meV": null, "mean_spins_by_hirshfeld_partitioning_μB": {"Fe": 1.17}, "chief_couplings": [{"pair": "Fe–Fe", "distance_Å": 3.29, "neighbours": 2, "J_meV": 28.8}, {"pair": "Fe–Fe", "distance_Å": 6.57, "neighbours": 2, "J_meV": 5.0}, {"pair": "Fe–Fe", "distance_Å": 7.9, "neighbours": 6, "J_meV": 0.5}, {"pair": "Fe–Fe", "distance_Å": 8.56, "neighbours": 12, "J_meV": 0.4}, {"pair": "Fe–Fe", "distance_Å": 10.28, "neighbours": 12, "J_meV": -0.6}]}, "structure": {"cell": {"a": 7.903, "c": 3.286}, "sites": [["Zr", "3f", 0.3974, 0, 0], ["Zr", "3g", 0.7497, 0, 0.5], ["Fe", "1a", 0, 0, 0], ["Zn", "2d", "1/3", "2/3", 0.5]], "relaxed_in": "r²SCAN", "starting_structure": "a calculated one from the Alexandria database"}, "ground_state": {"method": "r²SCAN", "program": "dft", "energy_above_hull_meV_per_atom": 52, "magnetic_order": "ferromagnetic", "kind_of_order_is_decided_in_this_method": false}, "notes_on_the_results": {"notes": ["In this calculation it is a metal. The moment on Zr2 (0.24 μB) counts as induced, and not as a spin. Induced moments are by Hirshfeld's partitioning. The spins of Fe are given the atoms' own moments, by Hirshfeld's partitioning, since the DFT code's figure for the moment that turns with each is much smaller, or of the other sign. The magnons depend on that choice, and are rough.", "All of one atom's couplings add up to: Fe +69.2 meV. The model fades them out between 12 and 24 Å, and each sum is of the faded ones, though the chief couplings are given whole.", "Cooled in UppASD, the model ends in a spiral or canted state, 0.05 meV per spin below this order. That gain is 0.1% of the cooled state's energy. In that state the Fe–Fe pairs at 8.56 Å that are parallel in this order have a mean cosine of +0.75, and the Fe–Fe pairs at 10.28 Å that are parallel in this order have a mean cosine of +0.75.", "In a classical Monte Carlo (UppASD) the cooled state orders at 51 K, against 268 K in mean field. Since that state isn't the collinear order that was calculated, only the mean-field figure, which is nearly the same for both, is given as a value. Its couplings of over a twentieth of the strongest join the spins only into chains. The Monte Carlo's figure then rests on what little holds the order together, and on the shape of the sample that was simulated, so it isn't given as a value. Whether and where the real crystal orders would also depend on quantum fluctuations and on the anisotropy, which is left out.", "The response is on a k-mesh of 735 points, with a smearing of 0.1 eV.", "A metal's distant couplings converge slowly. In our test on 142 metals of up to 16 atoms, by the force theorem, a k-mesh 1.5 times as fine, with the couplings faded out by 36 Å, changed the mean-field temperature by a median 1%. It changed those stiffnesses and magnon speeds that we would give as values by a median 3%, and one in ten by over 14%, and it reversed the order's stability against small turns in 9 of the metals.", "The remaining notes are on the crystal's structure and ground state.", "The magnetic order is undecided, since the lowest states are too close to rank with confidence."]}, "run_times": {"this_property": ["r²SCAN single point (9 atoms, 128 k-points, spin-polarised, light settings): 14 s on 4 vCPUs (AMD EPYC).", "r²SCAN single point with exchange couplings (9 atoms, 735 k-points, spin-polarised): 6.7 min on 8 vCPUs (Intel Xeon).", "UppASD, classical Heisenberg Monte Carlo temperature scan with the model's ground state and spin waves (1 spin and 163 couplings per cell, supercells of some thousands of spins): 2.3 min on 2 vCPUs (AMD EPYC).", "Together these used 59 vCPU-minutes."]}}